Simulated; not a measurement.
{"step": "TiBr4* → TiBr3* + Br*", "covered_by": "Al*, 24 in the cell, or 17.1 a nm²", "face": "Al₃Ti(110)", "about": "Part of a network of reactions for the thermal atomic layer deposition of Al3Ti on itself. The slab was cut from the crystal at rev-vdW-DF2's lattice (a = 3.833, c = 8.610 Å), and is 8.1 Å thick, with its lowest 57% of atoms held and Al outermost. In rev-vdW-DF2 it had the lowest surface energy of 23 endings of 9 low-index faces that aren't polar, each in its smallest cell, at chemical potentials midway between those of the film's equilibria with its two neighbouring solids. In rev-vdW-DF2's tests of this slab with Cl, CO and an adatom, a finer k-mesh than the energies' moved an energy of adsorption by up to 0.03 eV (1.9%), a wider cell (where the site was the same) by 0.007 eV (0.5%), and more held layers by 0.07 eV (4.5%), where the percentages are of those energies' mean size.", "method": "Plane-wave PAW DFT in our DFT code. rev-vdW-DF2 made the structures and vibrations, from starts that learned potentials proposed, and r²SCAN+rVV10, optB88-vdW and RPBE are single points on those structures. optB88-vdW is close kin to rev-vdW-DF2, so their agreement shows little. RPBE has no dispersion, so it binds large fragments too weakly, to the slab and to each other. A star marks what is adsorbed. Energies are electronic, with no zero-point energy unless they say so. PET-MAD ran with D3 dispersion. The slab is Al66Ti18, with its lowest 48 atoms held, in a cell of 1.40 nm² by 30 Å, with a dipole correction. Its k-mesh is 2×2 shifted for structures and 3×3 shifted for energies, which are extrapolated from a Gaussian smearing of 0.2 eV. Each energy had a search for lower electronic states. rev-vdW-DF2's also tested for a magnet, and the other methods have spin only where it found one. In a bond or a structure the slab's atoms are marked (s) and the layer's (l), and z is from the slab's highest atom under the layer alone. Atoms count as bonded within 1.22 times the sum of their covalent radii plus 0.1 Å, and hollows of different stacking aren't told apart. Wavenumbers are with the slab held still, so by the reduced mass the stretch of a bond to one of its atoms is too low, by up to about half where that atom is much the lighter. The layer is held still too, so the stretch of a heavy atom's bond to one of its light atoms can be several times too low. The layer serves as the surface. Its atoms stay near their places in the lowest arrangement found in which all touch the slab, and none of the slab's moves by over about 1.8 Å. Each energy is taken against that layer alone. Whatever the equation names is added to the whole layer. Whether such a layer would form, or last at a process's temperature, isn't tested here. Each reactant and product is at its lowest found, in a cell of its own with the whole layer. But TiBr4* was sought by landing the free molecule, so a lower form may lie behind a barrier. A path may pass through such a form, and the values still count from the given one.", "the_layer_alone_in_rev-vdW-DF2": {"copies_by_their_bonds": {"Al to 1 Al": 12, "Al to 5 Al": 6, "Al to 4 Al and 1 Ti": 6}, "contacts_of_bonding_length_between_copies": {"Al–Al": 72}}, "search": "The learned potential PET-MAD began 18 scans and 40 guesses with the bonds half made, and refined the lowest. DFT tried 2 of its lowest paths, and a lower one may exist. Moves between sites are taken to be faster than the step.", "known_errors": ["Against 15 barriers of small molecules on Ru, Rh, Ir and NiAl, derived from measurements (three are those of functionals that match molecular beams, one of them RPBE), the mean absolute error was 0.41 eV (46% of the mean size) in rev-vdW-DF2, 0.50 (55%) in r²SCAN+rVV10, 0.35 (39%) in optB88-vdW and 0.16 (18%) in RPBE. On average rev-vdW-DF2 put the 7 from the gas 0.56 eV (77%) too low, the 5 splittings on the surface 0.29 eV (31%) too low and the 3 recombinations 0.28 eV (22%) too high. In rev-vdW-DF2, 29 differences between them of over 0.2 eV (0.87 on average) were 58% off, and 86% had the right sign. So rev-vdW-DF2 missed our pass mark (0.2 eV and 25%, with differences under 50% off and 85% right in sign). RPBE met it. Trends between faces are barely tested. No measured case had a halogen, a precursor or a large ligand, or was on Mo or a silicide.", "In all 26 whole reactions that were checked against tabulated enthalpies (of metal halides, carbonyls and RuO₄), all four methods put the way from the gaseous precursor to the film too far uphill, by a mean 1.6 to 1.9 eV a molecule (47% to 57% of the mean size). Their spread doesn't show this error, and how it's shared among the steps is unknown.", "That check is of clean faces. Among spectators only two values were checked, water's binding among O on Ru and CO's barrier to burning among O on Rh (with 0.44 of a layer, against the measured 0.5), and the mean absolute error was 0.18 eV (20% of the mean size) in rev-vdW-DF2, 0.33 (37%) in r²SCAN+rVV10, 0.18 (21%) in optB88-vdW and 0.27 (30%) in RPBE. These are too few for a pass.", "A lower arrangement may exist. A fragment that is no step's reactant has seldom had such a start.", "Of 161 random states and tops on covered faces, a search twice as long from another seed found one lower by over 0.1 eV for 29 (18%), by 1.12 eV at most, and only a higher one for 25. It found one for 1 of the 2 that had none.", "In 14 random cases with no spin in the narrower cells, VASP's r²SCAN+rVV10 gave the saddles' heights over their two ends within 0.008 eV of this program's on average (1.0% of their mean size), and 0.04 eV at worst."], "outcome": "The top is a saddle that was converged on DFT's forces, with a negative curvature along its mode. DFT relaxations from its two sides gave the structures before and after it. Those could stop at 0.05 eV/Å, so either may be a shelf and no true minimum. It's the highest point of a path of several stages, not all of which DFT followed. The reactants are still whole on both sides of this saddle, so it only changes how they're bound. A further search went on from there towards the products, and its top lies 0.47 eV lower in rev-vdW-DF2.", "top_above_the_reactants_eV": {"covered": {"rev-vdW-DF2": 0.05, "r²SCAN+rVV10": 0.07, "optB88-vdW": 0.05, "RPBE": 0.18, "range": "0.13 eV, of values near zero (0.02 eV without RPBE)"}, "clean": {"rev-vdW-DF2": 0.28, "r²SCAN+rVV10": 0.24, "optB88-vdW": 0.27, "RPBE": 0.21}}, "top_above_the_free_molecule_eV": {"covered": {"rev-vdW-DF2": -0.63, "r²SCAN+rVV10": -0.6, "optB88-vdW": -0.75, "RPBE": 0.3, "range": "1.05 eV, 184% of their mean size (0.15 eV without RPBE)", "signs": "differ, but only by RPBE's"}, "clean": {"rev-vdW-DF2": -2.02, "r²SCAN+rVV10": -2.23, "optB88-vdW": -2.04, "RPBE": -0.8}}, "rise_of_the_top_from_the_clean_face_eV": {"rev-vdW-DF2": 1.39, "r²SCAN+rVV10": 1.63, "optB88-vdW": 1.29, "RPBE": 1.1, "range": "0.53 eV, 39% of their mean size (0.34 eV without RPBE)", "signs": "agree"}, "rates": {"about": "By transition-state theory, at kT/h over the highest in free energy of the top and the two sides, with no tunnelling, diffusion or count of equivalent paths. Where two fragments meet, a constant is per site, and is to be multiplied by both coverages. The adsorbate's atoms vibrate harmonically on a rigid slab, with imaginary modes and those under 50 cm⁻¹ raised to that, which understates the entropy of what is loosely bound. They leave out the layer's own vibrations and the entropy of its arrangements. The products apart have no energy here, so no rise to them is counted.", "°C": [200, 300, 400], "forward": {"rev-vdW-DF2_zero_point_change_to_the_top_eV": -0.01, "rev-vdW-DF2_prefactor_over_the_top_at_300_°C_per_s": "2.0e+12", "log10_rate_constant_per_s": {"rev-vdW-DF2": [11.9, 11.9, 12.0], "r²SCAN+rVV10": [11.6, 11.8, 11.8], "optB88-vdW": [11.9, 12.0, 12.0], "RPBE": [10.5, 10.8, 11.0], "range": [1.4, 1.2, 1.0], "range_without_RPBE": [0.3, 0.2, 0.2]}}, "from_the_gas": {"about": "Of an ideal gas that is trapped at every collision, and then either leaves or takes this step, on 15 sites a nm².", "collisions_per_site_and_s_at_10_Pa": [4200.0, 3800.0, 3500.0], "log10_chance_per_collision": {"rev-vdW-DF2": [0.0, 0.0, -0.1], "r²SCAN+rVV10": [0.0, 0.0, -0.1], "optB88-vdW": [0.0, 0.0, 0.0], "RPBE": [-7.7, -6.9, -6.3], "range": [7.7, 6.9, 6.3], "range_without_RPBE": [0.0, 0.0, 0.1]}}}, "in_rev-vdW-DF2": {"apart": {"TiBr4*": "Br to 1 Al (×2)"}, "along_the_path": {"before": {"eV_against_the_top_on_the_structures_mesh": -0.03, "parting_Ti1–Br5_Å": 2.4, "bonded": "Br to 1 Al"}, "top": {"eV_against_the_top_on_the_structures_mesh": 0.0, "parting_Ti1–Br5_Å": 2.43, "bonded": "Br to 1 Al"}, "after": {"eV_against_the_top_on_the_structures_mesh": -0.75, "parting_Ti1–Br5_Å": 2.58, "bonded": "Ti to 5 Al; Br to 1 Al (×4)"}}, "at_the_top": {"bonds_to_the_slab_Å": {"Br5–Al(l)": [2.82]}, "own_bonds_Å": {"Ti1–Br2": 2.4, "Ti1–Br3": 2.42, "Ti1–Br4": 2.35, "Ti1–Br5": 2.43}, "bader_charge_e": -0.61, "bader_charges_e": {"Ti1": 1.64, "Br2": -0.58, "Br3": -0.59, "Br4": -0.47, "Br5": -0.61}, "work_function_eV": {"the_layer_alone": 4.32, "with_it": 4.82}, "moment_of_the_cell_μB": 0.45, "wavenumbers_cm-1": "26i 11 15 20 23 29 44 55 65 81 83 174 304 317 326", "structure_Å": "Ti1 0.00 0.00 6.10; Br2 -1.40 -1.84 5.45; Br3 -0.66 2.25 5.52; Br4 -0.13 0.01 8.44; Br5 2.31 -0.56 5.58; Al(l) 1.91 0.31 2.93"}}, "notes": ["TiBr4* is bound differently on the clean face (Ti to 4 Al and 1 Ti; Br to 1 Al (×4)), so the two faces' values are of unlike states.", "TiBr4* is taken as it lands from the gas, with no full bond from its Ti to the slab. A form with one may be much lower, and may be the one in which it lands on another face.", "The clean face's top is no saddle.", "The two faces' tops are bound in unlike ways, so their difference includes a change of path.", "In RPBE the reactant lies above the free molecule at this structure, so barriers and rates from that state mean little there."], "doubts": ["Some of these results are doubtful; see the notes after them."], "notes_on_the_results": {"doubts": ["TiBr4* on the clean face has a moment in r²SCAN+rVV10 that differs from rev-vdW-DF2's by over 2 μB, so that energy may include the slab's own magnetism.", "TiBr4* on the clean face had the program's warning on its electronic state: unconfirmed state.", "The clean face's top has a moment in r²SCAN+rVV10 that differs from rev-vdW-DF2's by over 2 μB, so that energy may include the slab's own magnetism."]}, "run_times": ["a search for a fragment's layers with the learned potential PET-MAD (114 atoms): 1,811 s on 16 vCPUs (AMD EPYC).", "anneals by molecular dynamics, and relaxations with a learned potential, and not DFT (108 atoms): 63 s on one shared H100.", "relaxations with a learned potential, and not DFT (108 atoms): 2 s on one shared H100.", "rev-vdW-DF2 relaxation of a slab in our DFT code, 3 runs (108 atoms): 74 to 128 s each on 16 vCPUs (AMD EPYC).", "rev-vdW-DF2 single point on a slab in our DFT code, with a search for lower electronic states, 3 runs (108 atoms): 25 to 234 s each on 16 vCPUs (AMD EPYC).", "a search for a fragment's poses with the learned potential PET-MAD (113 atoms): 417 s on 16 vCPUs (AMD EPYC).", "a search for a step's saddles with the learned potential PET-MAD, 2 runs (113 atoms): 829 to 1,843 s each on 16 vCPUs (AMD EPYC, Intel Xeon).", "rev-vdW-DF2 search for a saddle and its ends in our DFT code, with the learned potential PET-MAD choosing the steps, 2 runs (113 atoms): 1,759 to 2,574 s each on 16 vCPUs (AMD EPYC).", "r²SCAN+rVV10 single point on a slab in our DFT code, with a search for lower electronic states (108 atoms): 122 s on 16 vCPUs (AMD EPYC).", "optB88-vdW single point on a slab in our DFT code, with a search for lower electronic states (108 atoms): 81 s on 16 vCPUs (Intel Xeon).", "RPBE single point on a slab in our DFT code, with a search for lower electronic states (108 atoms): 51 s on 16 vCPUs (Intel Xeon).", "rev-vdW-DF2 single point on a slab in our DFT code, with a search for lower electronic states (113 atoms): 147 s on 32 vCPUs (AMD EPYC).", "r²SCAN+rVV10 single point on a slab in our DFT code, with a search for lower electronic states (113 atoms): 351 s on 32 vCPUs (AMD EPYC).", "optB88-vdW single point on a slab in our DFT code, with a search for lower electronic states (113 atoms): 160 s on 32 vCPUs (AMD EPYC).", "RPBE single point on a slab in our DFT code, with a search for lower electronic states (113 atoms): 112 s on 32 vCPUs (AMD EPYC).", "rev-vdW-DF2 force constants of an adsorbate by finite differences in our DFT code (113 atoms): 632 s on 16 vCPUs (AMD EPYC)."]}